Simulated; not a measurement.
{"series": "Loss of NMe2 from Ta(NMe2)3Z (Z doubly bound) as a radical, in the gas", "what_changes": "the ligand Z, which stays", "about": "These values are gathered from the members' own records, and the series may have further members that aren't given here. A pair of members is compared in the methods that have both. The methods disagree on it if two put it in opposite orders, each by more than any stated margin, and it's otherwise too close to tell if one is within that margin. Signs are counted likewise. A percentage is null where the mean size is within the margin. Agreement between methods doesn't show that they're right.", "quantities": [{"quantity": "the reaction's enthalpy at 298 K, in kJ/mol", "methods_and_checks": ["Single points, in Gaussian bases, on PBE0-D3(BJ) structures, with shared vibrational and spin–orbit terms. CCSD(T) is in a triple-zeta basis, with MP2's correction to quadruple zeta. A member may never have been made. The check that follows covers only the members that are marked as within it. On 30 measured transition metals' bond enthalpies (nearly all to F, Cl or methyl, and none of them to Zr or Hf), ωB97M-V is off by a mean of 18 kJ/mol (4.8%), and passes the marks that were set beforehand."], "members": [{"member": "TaO(NMe2)3 (Z = O)", "ωB97M-V": 379.1, "PBE0-D3(BJ)": 367.5, "r²SCAN-D4": 356.2, "ωB97M(2)": 387.3, "CCSD(T)": 383.3}, {"member": "Ta(NtBu)(NMe2)3 (Z = NtBu, tert-butylimido)", "ωB97M-V": 381.2, "PBE0-D3(BJ)": 369.6, "r²SCAN-D4": 357.1, "ωB97M(2)": 390.6}], "agreement": {"margin": 4.0, "all methods": {"on_each_member's_sign": {"agree": 2, "disagree": 0}, "on_each_pair's_order": {"agree": 0, "disagree": 0, "too_close_to_tell": 1}}, "PBE0-D3(BJ) against ωB97M-V": {"on_each_member's_sign": {"agree": 2, "disagree": 0}, "on_each_pair's_order": {"agree": 0, "disagree": 0, "too_close_to_tell": 1}, "mean_difference": -11.6, "mean_absolute_difference_as_percent_of_the_mean_size": 3.1, "mean_absolute_difference_in_changes_between_members_as_percent_of_their_mean_size": null}, "r²SCAN-D4 against ωB97M-V": {"on_each_member's_sign": {"agree": 2, "disagree": 0}, "on_each_pair's_order": {"agree": 0, "disagree": 0, "too_close_to_tell": 1}, "mean_difference": -23.5, "mean_absolute_difference_as_percent_of_the_mean_size": 6.2, "mean_absolute_difference_in_changes_between_members_as_percent_of_their_mean_size": null}, "ωB97M(2) against ωB97M-V": {"on_each_member's_sign": {"agree": 2, "disagree": 0}, "on_each_pair's_order": {"agree": 0, "disagree": 0, "too_close_to_tell": 1}, "mean_difference": 8.8, "mean_absolute_difference_as_percent_of_the_mean_size": 2.3, "mean_absolute_difference_in_changes_between_members_as_percent_of_their_mean_size": null}}}, {"quantity": "the length of the bond that breaks, in Å", "methods_and_checks": ["Relaxed in PBE0-D3(BJ), in the DFT code. On 33 measured gas-phase bond lengths, PBE0-D3(BJ) is off by a mean of 0.009 Å (0.5%), and passes the marks that were set beforehand."], "members": [{"member": "TaO(NMe2)3 (Z = O)", "PBE0-D3(BJ)": 1.986}, {"member": "Ta(NtBu)(NMe2)3 (Z = NtBu, tert-butylimido)", "PBE0-D3(BJ)": 1.995}]}]}